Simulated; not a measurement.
{"formula": "NiSbAs", "space_group": "P2/m", "property": "plasma frequency and Fermi velocity", "method": {"name": "r²SCAN", "program": "The DFT code and BoltzTraP2 26.3.1", "known_error": "In our tests on 28 metals, its plasma frequencies missed the measured ones by 13% in the median and were mostly too high, most of all in the magnets Fe and FeSn, at 1.7 and 2.6 times the measured."}, "notes": ["BoltzTraP2 interpolated the bands from 1296 irreducible k-points. The sums over the Fermi surface are at 300 K, without spin–orbit coupling. The plasma frequency is Drude's, unscreened. All electrons are taken to have one mean free path λ, which isn't calculated. Correlations that make electrons heavier are left out."], "caution": "The crystal's structure or ground state is in some doubt; see the notes after the results.", "structure": {"cell": {"a": 4.965, "b": 3.727, "c": 6.082, "beta": 92.82}, "sites": [["Ni", "1a", 0, 0, 0], ["Ni", "1h", 0.5, 0.5, 0.5], ["Sb", "2m", 0.2236, 0, 0.6481], ["As", "2n", 0.2939, 0.5, 0.1256]], "relaxed_in": "r²SCAN", "starting_structure": "a calculated one from the Open Quantum Materials Database"}, "values": {"plasma_frequency_eV": 4.54, "rms_fermi_velocity_1e5_m_per_s": 6.19, "resistivity_times_mean_free_path_1e-16_ohm_m2": 15.7, "lowest_plasma_frequency_eV": 3.68, "highest_plasma_frequency_eV": 5.31, "resistivity_times_mean_free_path_along_best_axis_1e-16_ohm_m2": 12.3, "resistivity_times_mean_free_path_along_worst_axis_1e-16_ohm_m2": 22.4}, "ground_state": {"method": "r²SCAN", "program": "dft", "energy_above_hull_meV_per_atom": 61, "magnetic_order": "none"}, "notes_on_the_results": {"notes": ["The plasma frequency is 5.31 eV along b, 4.48 at 10° from [101] and 3.68 at 2° from [10−1], with a root mean square of 4.54. On their own k-mesh, these sums have 0.38 states per eV and atom at the Fermi level.", "The resistivity times λ is 12.3 × 10⁻¹⁶ Ω m² along b, 15.2 at 8° from [101] and 22.4 at 3° from [10−1], with a harmonic mean of 15.7.", "The remaining notes are on the crystal's structure and ground state.", "Another structure of this formula, one from Alexandria in space group Pmn2_1, lies 50 meV per atom below the crystal."]}, "run_times": {"this_property": ["r²SCAN single point with band energies (6 atoms, 400 k-points, bands at 180 k-points): 28 s on 4 vCPUs (Intel Xeon).", "r²SCAN single point with band energies, 4 runs (6 atoms, 400 k-points): from 8 s (bands at 492 k-points) to 25 s (bands at 1,296 k-points) on 16 vCPUs (Intel Xeon), summing to 61 s.", "BoltzTraP2, band interpolation and Boltzmann transport, 3 runs (6 atoms): from 6 s (5 bands, 180 irreducible k-points) to 13 s (6 bands, 1,296 irreducible k-points) on 4 vCPUs (AMD EPYC), summing to 28 s.", "Together these used 20 vCPU-minutes."]}}